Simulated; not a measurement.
{"formula": "Y3RuPd2", "space_group": "P4/mmm", "property": "electric field gradients and quadrupole couplings", "method": {"name": "r²SCAN", "program": "our DFT code", "known_error": "In our tests on 74 crystals, 83 quadrupole couplings of various elements lay typically 10% from the measured ones, and within 25% four times in five, though small ones can be far off."}, "notes": ["The gradients are for atoms at rest. Vzz is the tensor's principal value of largest size. A coupling is the size of eQVzz/h, for the isotope's tabulated quadrupole moment Q (Stone, IAEA, INDC(NDS)-0833, 2021). A site's number counts its element's sites in the structure's order.", "The gradient at Pd is what is left of large parts that cancel. In our repeats of gradients over 0.3 × 10²¹ V/m² that passed our other checks, our DFT code's and VASP's sizes differed by over a quarter at 3 of 36 sites of Pd and 12 of 55 of Pt."], "caution": "Some of these results are doubtful; see the notes after them.", "values": {"sites": {"Y1": {"Vzz_1e21_V_per_m2": -0.49, "asymmetry": 0.0}, "Y2": {"Vzz_1e21_V_per_m2": 0.06, "asymmetry": 0.0}, "Ru": {"Vzz_1e21_V_per_m2": 4.3, "asymmetry": 0.0, "isotope": "101Ru", "quadrupole_coupling_size_MHz": 47.8, "highest_NQR_line_MHz": 14.3}, "Pd": {"Vzz_1e21_V_per_m2": -1.73, "asymmetry": 0.0, "Vzz_axis": "along c", "isotope": "105Pd", "quadrupole_coupling_size_MHz": 27.7, "highest_NQR_line_MHz": 8.3}}}, "structure": {"cell": {"a": 3.44, "c": 10.516}, "sites": [["Y", "1a", 0, 0, 0], ["Y", "2g", 0, 0, 0.3423], ["Ru", "1d", 0.5, 0.5, 0.5], ["Pd", "2h", 0.5, 0.5, 0.1668]], "relaxed_in": "r²SCAN", "starting_structure": "a calculated one from the Alexandria database"}, "ground_state": {"method": "r²SCAN", "program": "our DFT code", "energy_above_hull_meV_per_atom": 11, "magnetic_order": "none"}, "notes_on_the_results": {"notes": ["By Löwdin's projections, Pd's d orbitals hold 9.34 electrons, and dxy + dx²−y² − (dxz + dyz)/2 − dz² is +0.01, with z along the axis of Vzz. These counts move charge from anions to cations, so they compare only between sites with like neighbours, and to about 0.03 electron. A positive imbalance makes Vzz more positive, but uneven p orbitals, which aren't counted, often outweigh it.", "At Y1, Y2 and Ru, a coarser mesh of k-points may change the gradient by up to a quarter, or by 0.04 × 10²¹ V/m² where it is small."]}, "run_times": {"this_property": ["Our DFT code, r²SCAN single point with electric field gradients (6 atoms, 3,240 k-points): 13 s on 16 vCPUs (AMD EPYC).", "Our DFT code, r²SCAN single point with electric field gradients (6 atoms, 1,452 k-points): 23 s on 4 vCPUs (AMD EPYC).", "Our DFT code, r²SCAN single point (6 atoms, 726 k-points): 17 s on 4 vCPUs (AMD EPYC).", "Together these used 6.1 vCPU-minutes."]}}